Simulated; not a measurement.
{"formula": "Na2H4Te2O7", "space_group": "P-1", "property": "a calculation that gave no result", "of": {"calculation": "Bader's analysis"}, "method": {"name": "Bader's analysis, for the crystal as relaxed in r²SCAN", "program": "dft"}, "notes": ["The remaining notes are on the crystal's structure and ground state.", "The gap in r²SCAN is typically 20 to 30% too narrow, by our tests."], "structure": {"cell": {"a": 5.6, "b": 6.142, "c": 11.624, "alpha": 93.19, "beta": 92.28, "gamma": 102.51}, "sites": [["Na", "2i", 0.1022, 0.2777, 0.0498], ["Na", "2i", 0.395, 0.7184, 0.4332], ["H", "2i", 0.0896, 0.3932, 0.8089], ["H", "2i", 0.226, 0.4679, 0.6392], ["H", "2i", 0.3025, 0.5856, 0.8629], ["H", "2i", 0.4483, 0.6578, 0.687], ["Te", "2i", 0.0455, 0.9884, 0.637], ["Te", "2i", 0.4552, 0.9343, 0.1375], ["O", "2i", 0.0338, 0.7405, 0.3232], ["O", "2i", 0.1497, 0.484, 0.8814], ["O", "2i", 0.2293, 0.0513, 0.5025], ["O", "2i", 0.2656, 0.9977, 0.9489], ["O", "2i", 0.3686, 0.5762, 0.6153], ["O", "2i", 0.3804, 0.1053, 0.7181], ["O", "2i", 0.4176, 0.2218, 0.1773]], "relaxed_in": "r²SCAN", "starting_structure": "a measured one from the Crystallography Open Database"}, "ground_state": {"method": "r²SCAN", "program": "dft", "energy_above_hull_meV_per_atom": 0, "magnetic_order": "none"}, "notes_on_the_results": {"notes": ["The DFT code has no result, since this run didn't finish."]}, "run_times": {"this_calculation": ["r²SCAN single point with Bader charges, stopped by an error, 3 runs (30 atoms, 112 k-points): 59 s to 2.3 min each on 16 vCPUs (AMD EPYC), summing to 4.4 min."]}}